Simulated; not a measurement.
{"formula": "La2AlSi2", "space_group": "Pbam", "property": "optical response and colour of a metal", "method": {"name": "r²SCAN", "program": "dft", "known_error": "In our tests on 21 metals, its reflectance near 633 nm missed the measured one by 4 percentage points in the median, but by 19 to 28 in copper, TiN and AuAl₂, and in an earlier test by 38 in VN."}, "notes": ["The spectrum is that of independent particles, without local fields or spin–orbit coupling. The free electrons' damping isn't calculated, but taken as 0.1 eV. The transitions between bands are smeared by 0.1 eV, and their lifetimes, which would smooth peaks and dips, are left out.", "A reflectance is a flat surface's at normal incidence, and the colour is that of its mirror reflection in daylight. They and ε are means over polarisations. The film is free-standing and has that mean ε, and the sunlight is AM1.5G. The sphere is far smaller than the wavelength, and a value for a range is a mean over photon energy.", "r²SCAN misplaces the f levels of La, so the transitions from or to them are unreliable.", "The lowest plasmon is taken as the first energy at which ε₁ rises through zero with an ε₂ under 2, or under 5 if that zero is sharp. The strongest peak of energy loss can lie far higher. Over 8 eV ε₁ often grazes zero, so the plasmon can be many eV wide, and another zero could have counted. Its energy hasn't been tested against measurement."], "caution": "The crystal's structure or ground state is in some doubt; see the notes after the results.", "values": {"unscreened_plasma_energy_of_free_electrons_eV": 2.58, "least_unscreened_plasma_energy_over_polarisations_eV": 2.28, "polarisation_of_plasmon_and_onset": "along c", "lowest_plasmon_eV": 13.85, "interband_onset_eV": null, "reflectance_percent": {"450 nm": 51, "550 nm": 56, "633 nm": 56, "650 nm": 55}, "permittivity_at_633_nm": {"ε1": 2.7, "ε2": 25}, "interband_ε2": {"0.5 eV": 44, "0.75 eV": 35, "1 eV": 28, "1.25 eV": 29, "1.5 eV": 27, "2 eV": 25, "3 eV": 14, "5 eV": 8.4}, "colour_CIELAB": {"L*": 79, "a*": 0, "b*": 4, "C*": 4}, "sunlight_absorbed_by_an_opaque_piece_percent": 45, "daylight_through_a_10_nm_film_percent": 21, "width_of_hyperbolic_range_eV": 0.0, "absorption_of_a_small_sphere_in_water_um2_per_um3": {"400 to 700 nm": 14, "700 to 1350 nm": 4.6}, "mean_interband_ε2_from_800_to_2500_nm": 32}, "structure": {"cell": {"a": 7.298, "b": 14.616, "c": 4.532}, "sites": [["La", "4g", 0.1021, 0.2181, 0], ["La", "4g", 0.2388, 0.4671, 0], ["Al", "4h", 0.0771, 0.6333, 0.5], ["Si", "4h", 0.054, 0.0767, 0.5], ["Si", "4h", 0.1927, 0.8144, 0.5]], "relaxed_in": "r²SCAN", "starting_structure": "a guess, made by putting other elements into another crystal's structure, and relaxing or resizing it with learned potentials"}, "ground_state": {"method": "r²SCAN", "program": "dft", "energy_above_hull_meV_per_atom": 98, "magnetic_order": "none"}, "notes_on_the_results": {"notes": ["The free electrons' plasma energy is 2.58 eV (2.3 along a, 2.5 along b and 2.9 along c). The plasmon is given for light polarised along c, where the crystal conducts best. That polarisation's ε₁ first rises through zero at 1.02 eV, but with an ε₂ of 23 that is too damped to count as a plasmon. The lowest zero that is sharp, or has little loss, is the plasmon at 13.85 eV.", "For light polarised along c, the ε₂ of the transitions between bands is already over 1 at 0.3 eV, the lowest energy that is looked at, so no onset is given. A clear window, in which it stays under 1 just above the plasmon, is looked for only where the plasmon lies under 5 eV.", "At 633 nm, depending on the polarisation, it reflects 58% along a, 54% along b and 56% along c, a contrast of 4 points.", "The absorption of a small sphere of it in water has no strong, clear peak between 0.5 and 5 eV, but rises to 61 μm² per μm³ by 5 eV. The sphere's plasmon needs ε₁ near −3.5 and a small ε₂.", "From 1.97 eV to 4.17 eV, ε₁ is negative for one polarisation and positive for another, and that is the widest of several such stretches. But to count as hyperbolic it has to be larger in size than ε₂ in both, and no such range is 0.05 eV wide. Within that stretch it comes nearest at 3.04 eV, where ε is −5.0 + 15i along a, −3.1 + 17i along b and 2.8 + 11i along c.", "The remaining notes are on the crystal's structure and ground state.", "Another structure of this formula, one built by analogy with a form of Y₂AlSi₂, in space group Immm, lies 10 meV per atom below the crystal."]}, "run_times": {"this_property": ["r²SCAN single point with independent-particle optics (20 atoms, 150 k-points, 299 bands, k·p interpolation between the k-points): 76 s on 16 vCPUs (AMD EPYC)."]}}